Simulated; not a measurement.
{"formula": "Na2Ca3NpO6", "space_group": "C2/m", "property": "band gap", "method": {"name": "HSE06, without phonons or spin–orbit coupling", "program": "dft", "known_error": "We have no test on such magnets, and in our tests on four magnetic dioxides of actinides HSE06 missed the measured gap by 0.3 eV on average."}, "notes": ["Whether the gap is direct is judged in the zone of the magnetic cell, which is twice as large as the crystal's primitive cell and folds its bands.", "Spin–orbit coupling, which is left out, splits a partly filled f shell, and may change this gap markedly.", "The remaining notes are on the crystal's structure and ground state.", "A partly filled 5f shell has several states in r²SCAN, and a calculation can end in one that is up to 0.1 eV per atom above the lowest, with another gap and another ranking of the magnetic orders.", "The ground state's moments on neptunium are the spins alone, without the orbital moments that spin–orbit coupling brings. The real moments on neptunium, and their order, may be quite different, or they may vanish.", "r²SCAN puts the filled 5f levels of neptunium too high and the empty ones too low, so the real gap may be much wider than r²SCAN's, as it was by 1.5 to 2 eV in our tests of three dioxides.", "r²SCAN can choose the wrong magnetic order, or give one to a crystal that really has none."], "structure": {"cell": {"a": 5.88, "b": 10.149, "c": 5.854, "beta": 109.45}, "sites": [["Na", "4g", 0, 0.1655, 0], ["Ca", "2c", 0, 0, 0.5], ["Ca", "4h", 0, 0.3266, 0.5], ["Np", "2b", 0, 0.5, 0], ["O", "4i", 0.2788, 0, 0.2484], ["O", "8j", 0.2398, 0.3455, 0.2555]], "relaxed_in": "r²SCAN", "starting_structure": "a calculated one from the Alexandria database"}, "values": {"band_gap_eV": 3.73, "gap_type": "indirect", "least_direct_gap_eV": 3.8, "band_gap_with_spin_orbit_eV": null}, "ground_state": {"method": "r²SCAN", "program": "dft", "energy_above_hull_meV_per_atom": 0, "band_gap_eV": 1.74, "band_gap_with_spin_orbit_eV": 1.64, "magnetic_order": "antiferromagnetic"}, "notes_on_the_results": {"notes": ["HSE06 with spin–orbit coupling isn't set up here for magnets. The change that the coupling makes in r²SCAN would leave a gap of 3.62 eV, but what it does to this partly filled shell there needn't hold in HSE06."]}, "run_times": {"this_property": ["HSE06 single point with band energies, 2 runs (24 atoms, 18 k-points, bands at 6 k-points, spin-polarised): 6.9 to 19 min each on 16 vCPUs (Intel Xeon).", "PBEsol+U single point, 2 runs (24 atoms, 12 k-points, spin-polarised): 29 s to 5.2 min each on 4 vCPUs (Intel Xeon).", "PBEsol+U search for the lowest filling of the orbitals (24 atoms, 12 k-points, spin-polarised, light settings): 4.9 min on 4 vCPUs (Intel Xeon).", "Together these used 7.7 vCPU-hours."]}}